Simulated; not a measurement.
{"formula": "ScZnGa", "space_group": "P-6m2", "property": "Bader charges", "method": {"name": "r²SCAN, with Bader's analysis of the density", "program": "our DFT code", "known_error": "In our tests on over 100 crystals, our DFT code's and VASP's mean charges of an element differed by 0.01 e in the median, and by about 0.3 e at most, in perchlorates, where our DFT code's match a calculation with all the electrons."}, "notes": ["A Bader charge is not an oxidation state: in a salt it's usually smaller, and in an alloy it also counts how the atoms share the space.", "Our own script averages the atoms' charges, and gives any maximum of the density on a bond between two like atoms of a non-metal or metalloid to those atoms.", "Electrons between the atoms, as in an electride, count as an atom's unless the density has a maximum there."], "caution": "The crystal's structure or ground state is in some doubt; see the notes after the results.", "structure": {"cell": {"a": 4.277, "c": 3.269}, "sites": [["Sc", "1a", 0, 0, 0], ["Zn", "1d", "1/3", "2/3", 0.5], ["Ga", "1f", "2/3", "1/3", 0.5]], "relaxed_in": "r²SCAN", "starting_structure": "a calculated one from the Alexandria database"}, "values": {"mean_charges_e": {"Sc": 1.47, "Zn": -0.63, "Ga": -0.85}, "mean_basin_volumes_Å3": {"Sc": 11.9, "Zn": 18.7, "Ga": 21.1}}, "ground_state": {"method": "r²SCAN", "program": "our DFT code", "energy_above_hull_meV_per_atom": 44, "magnetic_order": "ferromagnetic", "kind_of_order_is_decided_in_this_method": false}, "notes_on_the_results": {"notes": ["The remaining notes are on the crystal's structure and ground state.", "The crystal lies 44 meV per atom above another structure of this formula, one from our own calculations in space group P6_3mc.", "The magnetic order is undecided, since the lowest states are too close to rank with confidence. DFT often gives a metal weak moments that the real one lacks, so this one's may not be real."]}, "run_times": {"this_property": ["Our DFT code, r²SCAN single point with Bader charges (3 atoms, 5,120 k-points, spin-polarised): 2.2 min on 4 vCPUs (Intel Xeon)."]}}